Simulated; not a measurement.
{"material": "I4/mcm Zr₂Ni(110) on Pm-3m PrB₆(111)", "family": "joints between two conductors", "design": {"substrate": "PrB6", "film": "Zr2Ni", "fit": 1}, "method": "One abrupt interface between two stoichiometric slabs in vacuum, at 0 K, with the film strained to the substrate. Indices are on the axes of each space group's standard setting. Each crystal was relaxed beforehand in r²SCAN+rVV10 in VASP. The learned potential PET-MAD ranked its faces and endings, and with D3 chose the arrangement, and but for magnetic metals and some other magnets set the film's thinning and inner displacements and each slab's far face, which DFT holds as they are. r²SCAN+rVV10 in our DFT code (PAW, 480 eV, dipole correction) relaxed up to 6 Å on each side of the interface, and the same atoms of each slab alone, for up to three pairs of endings. The values are those of the pair with the highest work of separation less the cost of its two cuts, which is the potential's less what the bare slabs gain in DFT.", "check_against_measurements": {"summary": "The works were compared with published values for 30 pairs. The 6 pairs of solid elements, whose values rest on estimated surface energies, were 0.27 J/m² off (root mean square), but the 24 of a metal on a carbide, nitride or boride, mostly measured as liquid drops and then raised by 28% (the median by which the solid metals' calculated surface energies exceed their liquids' measured surface tensions), were 1.3 J/m² too high on average, and their differences hardly beat predicting none (1.15 against 1.26 J/m²). The work functions of 41 faces, nearly all of elements, were 0.31 eV off, and 0.11 eV too low on average. Works between other compounds, and the distance, are unchecked. About a fifth of the library was added after this comparison: most of its magnets, ordered alloys and semimetals, every crystal of over 24 atoms, and those with Pr, Nd or a noble gas.", "properties": {"work of separation": {"bar": "missed, with an error in a change of 1.18 J/m², against a bar of 0.45 and 1.44 for predicting no change", "least_change_taken_as_resolved": "1.45 J/m²"}, "contact potential": {"bar": "missed, with an error in a change of 0.41 eV, against a bar of 0.30 and 0.82 for predicting no change", "least_change_taken_as_resolved": "0.45 eV"}}}, "warnings": ["The 4f electrons of Pr are held in the core, as for a trivalent atom, by pslibrary's PAW files with an added f projector that was set by agreement with VASP.", "Nothing tests how far the two crystals would react in time, or whether this interface could be grown. Other faces, endings or oxygen contents can give very different values."], "substrate": {"formula": "PrB6", "space_group": "Pm-3m", "lattice_lengths_A": [4.135, 4.135, 4.135], "face": "(111)", "cells_in_the_ending": 1, "outer_planes_before_relaxing": "B₃, Pr at 0.5 Å, B₃ at 1.0 Å, B₃ at 2.4 Å", "on_the_relaxed_bare_face": "each element's outermost atom lies at a depth of 0.0 Å for B and 0.5 Å for Pr", "bare_work_function_eV": 4.06}, "film": {"formula": "Zr2Ni", "space_group": "I4/mcm", "lattice_lengths_A": [6.451, 6.451, 5.235], "face": "(110)", "cells_in_the_ending": 1, "outer_planes_before_relaxing": "Zr₂, Zr at 1.5 Å, Ni₂ at 2.3 Å", "on_the_relaxed_bare_face": "each element's outermost atom lies at a depth of 0.0 Å for Zr and 2.3 Å for Ni", "note": "The lattice lengths are the unstrained crystal's, and the bare levels the strained film's.", "bare_work_function_eV": 3.46}, "fit": "4 cells of Zr₂Ni(110) on 3 of PrB₆(111), with [1-11] along [1-21], in 88.8 Å² and 177 atoms; the film is strained by −3.3% and −3.9% in the plane and +4.8% along its normal", "values": {"work_of_separation_J_per_m2": 3.16, "shortest_distance_across_A": 2.49, "contact_potential_eV": -0.6}, "standard_errors": {"work_of_separation_J_per_m2": 0.08, "contact_potential_eV": 0.02, "shortest_distance_across_A": 0.21}, "definitions": {"work_of_separation_J_per_m2": "The energy to part the interface into two relaxed slabs, with the film still strained.", "shortest_distance_across_A": "The shortest distance between an atom of the substrate and one of the film.", "contact_potential_eV": "The film's work function less the substrate's, on the bare faces that join.", "standard_errors": "Rough allowances for tied endings, a field in a slab, charge in r²SCAN's bands or a semimetal's gap on the k-mesh. They aren't statistical, and leave out the method's own error."}, "search": ["the learned potential PET-MAD, with D3's dispersion, relaxed 32 placings of 2 pairs of endings, and has a work of separation of 3.13 J/m² for this one", "PrB₆ ends, before relaxing and in one cell of its face, in B₃, Pr at 0.5 Å, B₃ at 1.0 Å, B₃ at 2.4 Å", "Zr₂Ni ends, before relaxing and in one cell of its face, in Zr₂, Zr at 1.5 Å, Ni₂ at 2.3 Å", "the potential has no spin, and was given La in place of Pr"], "other_endings": ["in the same DFT with Zr₂Ni ending in Zr, Ni₂ at 0.8 Å, Zr at 1.6 Å, which ranks 0.15 J/m² behind: contact potential −0.56 eV and work of separation 3.00 J/m², with a bare work function of 3.49 eV for Zr₂Ni and Ni–B nearest across (its joined cell's furthest atom, of Ni, moved 2.73 Å; less sure, for a rearranged joined cell)", "another pair of endings ties with the first, in this ranking or in the potential's alone, so its values could have come first"], "bonding": "shortest distance across 2.49 Å (Zr–B, the film's atom first); contacts within 1.17 times their covalent radii and 0.7 Å of both atoms' shortest: Zr–B 33.8 per nm² at 2.49–3.03 Å", "structure": {"cell_A": [[0.0, 10.129, 0.0], [-8.772, -5.064, 0.0], [0.0, 0.0, 38.4]], "symbols": "B B B Pr B B B B B B Pr B B B B B B Pr B B B B B B Pr B B B B B B Pr B B B B B B Pr B B B B B B Pr B B B B B B Pr B B B B B B Pr B B B B B B Pr B B B B B B Pr B B B B B B Pr B B B B B B Pr B B B B B B Pr B B B B B B Pr B B B Zr Ni Ni Zr Zr Zr Zr Ni Ni Zr Zr Zr Zr Ni Ni Zr Zr Zr Zr Ni Ni Zr Zr Zr Zr Ni Ni Zr Zr Zr Zr Ni Ni Zr Zr Zr Zr Ni Ni Zr Zr Zr Zr Ni Ni Zr Zr Zr Zr Ni Ni Zr Zr Zr Zr Ni Ni Zr Zr Zr Zr Ni Ni Zr Zr Zr Zr Ni Ni Zr Zr Zr", "substrate_atoms": 105, "positions_from_the_learned_potential_A": [[-0.81, 0.46, 6.75], [-2.92, 4.14, 6.75], [-5.04, 0.46, 6.74], [-5.86, 3.38, 7.16], [-2.06, 1.19, 7.48], [-2.92, 2.68, 7.48], [-3.78, 1.19, 7.48], [-3.79, 2.19, 8.96], [-2.92, 0.69, 8.97], [-2.06, 2.19, 8.96], [-5.85, -0.0, 9.52], [-4.97, 2.87, 9.94], [-5.85, 4.39, 9.94], [-6.73, 2.87, 9.94], [-6.72, 3.88, 11.38], [-5.85, 2.37, 11.38], [-4.97, 3.88, 11.38], [-2.92, 1.69, 11.89], [-7.9, 4.56, 12.37], [-5.84, 1.02, 12.36], [-3.8, 4.56, 12.36], [-0.89, 0.52, 13.79], [-2.93, 4.04, 13.79], [-4.96, 0.51, 13.79], [-5.83, 3.36, 14.5], [-2.06, 1.19, 14.8], [-2.93, 2.7, 14.8], [-3.8, 1.19, 14.8], [-3.82, 2.2, 16.27], [-2.93, 0.66, 16.27], [-2.04, 2.2, 16.26], [-5.9, -0.03, 16.55], [-5.05, 2.92, 17.19], [-5.91, 4.44, 17.32], [-6.79, 2.89, 17.36], [-3.73, 5.53, 6.75], [-5.84, -0.93, 6.75], [-7.96, 5.53, 6.74], [-0.01, 3.38, 7.16], [-4.99, 6.26, 7.48], [-5.85, -2.39, 7.48], [-6.71, -3.87, 7.48], [-6.72, -2.87, 8.96], [-5.85, 5.75, 8.97], [-4.98, -2.87, 8.96], [-8.77, 5.06, 9.52], [-7.89, -2.19, 9.94], [-0.0, 4.39, 9.94], [-0.88, 2.87, 9.94], [-0.87, 3.88, 11.38], [-8.77, -2.7, 11.38], [-7.9, -1.18, 11.38], [-5.85, 6.75, 11.89], [-2.05, 4.55, 12.36], [-0.01, 1.02, 12.36], [-6.72, -0.5, 12.36], [-3.8, 5.56, 13.79], [-5.83, -1.0, 13.78], [-7.91, -4.55, 13.78], [-0.01, 3.36, 14.5], [-4.98, 6.24, 14.77], [-5.83, -2.36, 14.76], [-6.73, -3.86, 14.76], [-6.73, -2.82, 16.21], [-5.89, 5.73, 16.21], [-4.94, 7.24, 16.22], [-8.73, 5.03, 16.56], [-7.85, -2.19, 17.32], [-8.74, -0.63, 17.33], [-0.81, 2.91, 17.17], [-6.65, 0.46, 6.75], [-8.77, 4.14, 6.75], [-2.12, 5.53, 6.74], [-2.93, -1.69, 7.16], [-7.91, 1.19, 7.48], [-8.77, 2.68, 7.48], [-0.86, 6.26, 7.48], [-0.87, 7.26, 8.96], [-0.0, 5.75, 8.97], [-7.91, 2.19, 8.96], [-2.92, 5.06, 9.52], [-2.05, 7.94, 9.94], [-2.93, -0.67, 9.94], [-3.8, -2.19, 9.94], [-3.8, -1.18, 11.38], [-2.92, 7.43, 11.38], [-2.05, -1.18, 11.38], [-8.77, 1.69, 11.89], [-4.97, -0.5, 12.36], [-2.93, 6.07, 12.37], [-0.88, -0.5, 12.36], [-6.71, 0.52, 13.78], [-0.01, 9.12, 13.79], [-2.04, 5.56, 13.78], [-2.92, -1.68, 14.5], [-7.88, 1.2, 14.77], [-0.02, 7.76, 14.77], [-0.86, 6.23, 14.76], [-0.91, 7.23, 16.21], [-8.73, 0.65, 16.21], [-7.89, 2.23, 16.22], [-2.93, 5.12, 16.56], [-2.03, 7.86, 17.32], [-2.92, -0.76, 17.19], [-3.82, 7.88, 17.35], [-0.74, 8.01, 31.66], [-2.93, -0.85, 30.94], [-0.74, 0.42, 30.94], [-2.94, 6.75, 30.02], [-1.46, 9.26, 28.59], [-0.02, 6.77, 28.59], [-2.93, 6.75, 27.03], [-0.74, 0.42, 26.16], [-2.93, -0.85, 26.16], [-0.74, 8.01, 25.29], [-3.69, 7.99, 23.74], [-2.18, 5.5, 23.74], [-0.7, 7.96, 22.13], [-2.93, -0.95, 21.46], [-0.65, 0.36, 21.48], [-2.94, 6.76, 19.91], [-1.51, -0.83, 19.27], [-0.0, 6.74, 18.51], [-0.74, 2.95, 31.66], [-2.93, 4.22, 30.94], [-0.74, 5.48, 30.94], [-2.94, 1.69, 30.02], [-1.46, 4.2, 28.59], [-0.02, 1.7, 28.59], [-2.93, 1.68, 27.03], [-0.74, 5.48, 26.16], [-2.93, 4.21, 26.16], [-0.74, 2.95, 25.29], [-3.67, 2.95, 23.8], [-2.21, 0.42, 23.8], [-0.6, 3.03, 22.27], [-2.95, 4.32, 21.48], [-0.71, 5.54, 21.25], [-2.93, 1.69, 20.93], [-1.49, 4.09, 19.28], [-0.12, 1.74, 19.28], [-5.13, 5.48, 31.66], [-7.32, -3.38, 30.94], [-5.13, -2.11, 30.94], [-7.32, 4.22, 30.02], [-5.85, 6.73, 28.59], [-4.41, 4.24, 28.59], [-7.32, 4.22, 27.03], [-5.13, -2.12, 26.16], [-7.32, -3.38, 26.16], [-5.13, 5.48, 25.29], [-8.02, 5.5, 23.74], [-6.62, 2.94, 23.75], [-5.17, 5.54, 22.13], [-7.26, -3.38, 21.25], [-5.16, -2.16, 21.24], [-7.31, 4.21, 19.89], [-5.86, -3.37, 18.5], [-4.4, 4.18, 19.27], [-5.13, 0.42, 31.66], [-7.32, 1.68, 30.94], [-5.13, 2.95, 30.94], [-7.32, -0.85, 30.02], [-5.85, 1.67, 28.59], [-4.41, -0.83, 28.59], [-7.32, -0.85, 27.03], [-5.13, 2.95, 26.16], [-7.32, 1.68, 26.16], [-5.13, 0.42, 25.29], [-8.05, 0.41, 23.78], [-6.59, -2.11, 23.78], [-5.27, 0.34, 22.27], [-7.38, 1.68, 21.24], [-5.21, 3.0, 21.47], [-7.34, -0.86, 19.99], [-5.73, 1.67, 19.27], [-4.35, -0.72, 19.27]], "relaxed_positions_A": [[-0.81, 0.46, 6.75], [-2.92, 4.14, 6.75], [-5.04, 0.46, 6.74], [-5.86, 3.38, 7.16], [-2.06, 1.19, 7.48], [-2.92, 2.68, 7.48], [-3.78, 1.19, 7.48], [-3.79, 2.19, 8.96], [-2.92, 0.69, 8.97], [-2.06, 2.19, 8.96], [-5.85, -0.0, 9.52], [-4.97, 2.87, 9.94], [-5.85, 4.39, 9.94], [-6.73, 2.87, 9.94], [-6.72, 3.88, 11.38], [-5.85, 2.37, 11.38], [-4.97, 3.88, 11.38], [-2.92, 1.69, 11.89], [-7.9, 4.56, 12.35], [-5.84, 1.02, 12.35], [-3.8, 4.55, 12.35], [-0.89, 0.51, 13.79], [-2.93, 4.03, 13.78], [-4.96, 0.51, 13.78], [-5.84, 3.37, 14.47], [-2.05, 1.18, 14.78], [-2.93, 2.69, 14.78], [-3.8, 1.18, 14.78], [-3.82, 2.2, 16.25], [-2.93, 0.65, 16.25], [-2.04, 2.2, 16.25], [-5.94, -0.05, 16.52], [-5.03, 2.89, 17.2], [-5.89, 4.42, 17.31], [-6.78, 2.88, 17.33], [-3.73, 5.53, 6.75], [-5.84, -0.93, 6.75], [-7.96, 5.53, 6.74], [-0.01, 3.38, 7.16], [-4.99, 6.26, 7.48], [-5.85, -2.39, 7.48], [-6.71, -3.87, 7.48], [-6.72, -2.87, 8.96], [-5.85, 5.75, 8.97], [-4.98, -2.87, 8.96], [-8.77, 5.06, 9.52], [-7.89, -2.19, 9.94], [-0.0, 4.39, 9.94], [-0.88, 2.87, 9.94], [-0.87, 3.88, 11.38], [-8.77, -2.7, 11.38], [-7.9, -1.18, 11.38], [-5.85, 6.75, 11.89], [-2.05, 4.55, 12.35], [-0.01, 1.02, 12.35], [-6.73, -0.51, 12.35], [-3.8, 5.56, 13.78], [-5.84, -1.02, 13.78], [-7.9, -4.55, 13.78], [-0.02, 3.37, 14.48], [-4.97, 6.23, 14.76], [-5.83, -2.36, 14.76], [-6.73, -3.87, 14.76], [-6.74, -2.84, 16.19], [-5.87, 5.71, 16.2], [-4.94, 7.25, 16.2], [-8.7, 5.02, 16.53], [-7.85, -2.18, 17.3], [-8.74, -0.64, 17.31], [-0.83, 2.89, 17.2], [-6.65, 0.46, 6.75], [-8.77, 4.14, 6.75], [-2.12, 5.53, 6.74], [-2.93, -1.69, 7.16], [-7.91, 1.19, 7.48], [-8.77, 2.68, 7.48], [-0.86, 6.26, 7.48], [-0.87, 7.26, 8.96], [-0.0, 5.75, 8.97], [-7.91, 2.19, 8.96], [-2.92, 5.06, 9.52], [-2.05, 7.94, 9.94], [-2.93, -0.67, 9.94], [-3.8, -2.19, 9.94], [-3.8, -1.18, 11.38], [-2.92, 7.43, 11.38], [-2.05, -1.18, 11.38], [-8.77, 1.69, 11.89], [-4.97, -0.5, 12.35], [-2.92, 6.08, 12.35], [-0.88, -0.5, 12.35], [-6.72, 0.51, 13.78], [-0.01, 9.11, 13.78], [-2.04, 5.56, 13.78], [-2.93, -1.68, 14.48], [-7.89, 1.19, 14.76], [-0.01, 7.77, 14.76], [-0.87, 6.23, 14.76], [-0.91, 7.25, 16.19], [-8.75, 0.65, 16.2], [-7.88, 2.22, 16.2], [-2.93, 5.14, 16.53], [-2.04, 7.87, 17.31], [-2.93, -0.74, 17.21], [-3.82, 7.88, 17.33], [-0.72, 8.04, 31.67], [-2.92, -0.82, 30.96], [-0.73, 0.44, 30.96], [-2.92, 6.77, 30.03], [-1.44, 9.29, 28.61], [-0.0, 6.79, 28.6], [-2.91, 6.77, 27.05], [-0.72, 0.44, 26.17], [-2.92, -0.83, 26.17], [-0.72, 8.04, 25.3], [-3.67, 7.99, 23.76], [-2.15, 5.54, 23.78], [-0.68, 7.95, 22.12], [-2.91, -0.95, 21.5], [-0.61, 0.34, 21.49], [-2.94, 6.75, 19.88], [-1.54, -0.79, 19.28], [-0.01, 6.75, 18.52], [-0.72, 2.97, 31.67], [-2.92, 4.24, 30.96], [-0.73, 5.51, 30.96], [-2.92, 1.71, 30.03], [-1.44, 4.22, 28.61], [-0.0, 1.73, 28.6], [-2.91, 1.71, 27.05], [-0.72, 5.51, 26.17], [-2.92, 4.24, 26.17], [-0.72, 2.97, 25.3], [-3.65, 2.97, 23.81], [-2.18, 0.43, 23.81], [-0.58, 3.05, 22.29], [-2.94, 4.38, 21.5], [-0.67, 5.53, 21.27], [-2.91, 1.7, 20.99], [-1.5, 4.09, 19.28], [-0.12, 1.74, 19.28], [-5.11, 5.51, 31.67], [-7.3, -3.36, 30.96], [-5.11, -2.09, 30.96], [-7.3, 4.24, 30.03], [-5.83, 6.75, 28.61], [-4.39, 4.26, 28.6], [-7.3, 4.24, 27.05], [-5.11, -2.09, 26.17], [-7.3, -3.36, 26.17], [-5.11, 5.51, 25.3], [-7.99, 5.52, 23.77], [-6.61, 2.97, 23.78], [-5.17, 5.57, 22.1], [-7.25, -3.34, 21.28], [-5.13, -2.15, 21.27], [-7.32, 4.22, 19.85], [-5.85, -3.39, 18.52], [-4.38, 4.11, 19.28], [-5.11, 0.44, 31.67], [-7.3, 1.71, 30.96], [-5.11, 2.98, 30.96], [-7.3, -0.82, 30.03], [-5.83, 1.69, 28.61], [-4.39, -0.8, 28.6], [-7.3, -0.82, 27.05], [-5.11, 2.97, 26.17], [-7.3, 1.71, 26.17], [-5.11, 0.44, 25.3], [-8.02, 0.41, 23.79], [-6.58, -2.07, 23.8], [-5.24, 0.35, 22.29], [-7.36, 1.71, 21.27], [-5.2, 3.03, 21.51], [-7.32, -0.84, 19.96], [-5.73, 1.68, 19.29], [-4.34, -0.74, 19.28]], "largest_force_eV_per_A": 0.047}, "run_times": ["structure search with the learned potential PET-MAD and D3 (177 atoms): 374 s on 16 vCPUs (Intel Xeon).", "r²SCAN+rVV10 relaxation of a slab in our DFT code, 5 runs (72 to 177 atoms): 66 to 624 s each on 16 vCPUs (Intel Xeon).", "r²SCAN+rVV10 single point of a slab in our DFT code, 5 runs (72 to 177 atoms): 76 to 779 s each on 16 vCPUs (Intel Xeon)."]}